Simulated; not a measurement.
{"formula": "Pd4Ag3Sb", "space_group": "I4/mmm", "property": "electric field gradients and quadrupole couplings", "method": {"name": "r²SCAN", "program": "our DFT code", "known_error": "In our tests on 74 crystals, 83 quadrupole couplings of various elements lay typically 10% from the measured ones, and within 25% four times in five, though small ones can be far off."}, "notes": ["The gradients are for atoms at rest. Vzz is the tensor's principal value of largest size. A coupling is the size of eQVzz/h, for the isotope's tabulated quadrupole moment Q (Stone, IAEA, INDC(NDS)-0833, 2021). A site's number counts its element's sites in the structure's order.", "Spin–orbit coupling is left out, which can move the gradients at and beside Sb. In our tests it moved some heavy elements' by next to nothing, and Bi's in Bi₂Se₃ by over half.", "The gradient at Pd is what is left of large parts that cancel. In our repeats of gradients over 0.3 × 10²¹ V/m² that passed our other checks, our DFT code's and VASP's sizes differed by over a quarter at 3 of 36 sites of Pd and 12 of 55 of Pt."], "caution": "Some of these results are doubtful; see the notes after them.", "values": {"sites": {"Pd": {"Vzz_1e21_V_per_m2": 4.37, "asymmetry": 0.52, "isotope": "105Pd", "quadrupole_coupling_size_MHz": 69.7, "highest_NQR_line_MHz": 20.0}, "Ag1": {"Vzz_1e21_V_per_m2": -1.72, "asymmetry": 0.0}, "Ag2": {"Vzz_1e21_V_per_m2": 1.38, "asymmetry": 0.0}, "Sb": {"Vzz_1e21_V_per_m2": 4.87, "asymmetry": 0.0, "Vzz_axis": "along c (towards a neighbouring Ag)", "isotope": "121Sb", "quadrupole_coupling_size_MHz": 63.9, "highest_NQR_line_MHz": 19.2}}}, "structure": {"cell": {"a": 4.683, "c": 12.024}, "sites": [["Pd", "8g", 0, 0.5, 0.1216], ["Ag", "2a", 0, 0, 0], ["Ag", "4e", 0, 0, 0.2468], ["Sb", "2b", 0, 0, 0.5]], "relaxed_in": "r²SCAN", "starting_structure": "a calculated one from the Alexandria database"}, "ground_state": {"method": "r²SCAN", "program": "our DFT code", "energy_above_hull_meV_per_atom": 35, "magnetic_order": "none"}, "notes_on_the_results": {"notes": ["By Löwdin's projections, Sb's p orbital along the axis of Vzz holds 1.10 electrons, and the two across it 1.14 each on average. These counts move charge from anions to cations, so they compare only between sites with like neighbours, and to about 0.03 electron. In our tests an imbalance of under 0.2 electron followed the gradient poorly.", "At Pd, Ag1 and Ag2, a coarser mesh of k-points may change the gradient by up to a quarter, or by 0.04 × 10²¹ V/m² where it is small."]}, "run_times": {"this_property": ["Our DFT code, r²SCAN single point with electric field gradients (8 atoms, 3,087 k-points): 11 s on 16 vCPUs (AMD EPYC).", "Our DFT code, r²SCAN single point with electric field gradients (8 atoms, 1,600 k-points): 24 s on 4 vCPUs (AMD EPYC).", "Our DFT code, r²SCAN single point (8 atoms, 864 k-points): 24 s on 4 vCPUs (AMD EPYC).", "Together these used 6.1 vCPU-minutes."]}}